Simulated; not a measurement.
{"material": "amorphous Al₀.₆Zr₀.₄O₁.₄₆N₀.₁₆ on GaN", "family": "amorphous insulators on GaN and silicon carbide", "design": {"channel": "GaN", "host": "Al", "guest": "Zr", "share": 0.4, "nitrogen": 0.1}, "what": "one cell of amorphous Al₀.₆Zr₀.₄O₁.₄₆N₀.₁₆", "formula": "Al27Zr18N7O66", "method": "Quenched from the melt with the learned potential PET-MAD, which also gave the vibrations, and relaxed with its cell in r²SCAN (our DFT code). The gap with vibrations is from one snapshot, so its difference from the gap at rest is noisy. A gap is at Γ. It passes over one filled level for every 20 anions, and up to as many empty ones that are spread over fewer than ten atoms. The optical permittivity is from r²SCAN in VASP.", "check_against_measurements": {"summary": "Barriers for holes were compared with 18 photoemission values from three groups, mostly of simple oxides on GaN. A change of insulator within one group's values was 0.63 eV off, against 1.03 eV for predicting no change, but among the metal oxides alone it was hardly better than predicting no change. Barriers for electrons failed the same check (1.6 eV off, no better than no change), and oxynitrides, the interface's own dipole and the other properties are unchecked.", "properties": {"barrier for holes": {"bar": "missed, with an error in a change of 0.63 eV, where 0.5 was allowed and predicting no change gives 1.03", "least_change_taken_as_resolved": "0.65 eV"}}, "failed": {"barrier for electrons": "an error in a change of 1.63 eV, against a bar of 0.50 and 1.60 for predicting no change"}}, "known_limit": "Against 12 measured cases on GaN and SiC, ten of this method's conduction edges were within about 0.8 eV, as often high as low. MgO's was about 3 eV too low, and that of an oxide of Al and Ti 1.5 eV too high. So a change in the barrier for electrons between insulators was no better than predicting none.", "caveats": ["By our own rule, a cell is partly crystallised if its cations' strongest Bragg peak is over half a perfect crystal's. Glassy ones have 0.15 to 0.4 of it, and some lie between.", "The hybrid's gaps of these glasses can miss those of real films by about 2 eV either way. Silica's is 9.9 eV against a measured 8.9 (Afanas'ev and Stesmans, 2000), and MgO's barriers on GaN are 2.3 eV for holes and 0.1 for electrons, against a measured 1.2 and 2.8 (Supardan and colleagues, 2019)."], "quench_ps": 14.1, "partly_crystallised": false, "density_g_cm3": 4.107, "optical_permittivity_zz": 3.813, "gap_ev": {"r2scan": 3.998, "hse06": 4.984, "dielectric_dependent_pbe0": 5.856, "dielectric_dependent_pbe0_with_vibrations": 5.92}, "cations": {"Al": {"anions_around": 4.407, "median_bond_angstrom": 1.8}, "Zr": {"anions_around": 6.667, "median_bond_angstrom": 2.185}}, "largest_force_left_ev_angstrom": 0.04, "structure_from_learned_potential": {"lattice_angstrom": [[11.296, 0.0, 0.0], [0.0, 11.296, 0.0], [0.0, 0.0, 11.296]], "sites_fractional": [["Al", 0.8797, 0.3004, 0.1264], ["O", 0.6913, 0.9604, 0.1567], ["Al", 0.0379, 0.5334, 0.0926], ["O", 0.4528, 0.4601, 0.5483], ["O", 0.0205, 0.7917, 0.9379], ["O", 0.8956, 0.4206, 0.7408], ["O", 0.2683, 0.2175, 0.1714], ["Al", 0.1164, 0.2625, 0.5297], ["O", 0.7909, 0.6471, 0.637], ["Al", 0.6769, 0.8484, 0.2668], ["N", 0.4155, 0.5098, 0.1309], ["O", 0.97, 0.18, 0.7599], ["O", 0.5311, 0.4171, 0.3155], ["N", 0.6157, 0.5158, 0.6997], ["Zr", 0.4839, 0.6856, 0.0893], ["O", 0.1725, 0.9445, 0.0429], ["O", 0.3101, 0.2052, 0.7694], ["O", 0.4416, 0.6097, 0.9334], ["O", 0.9895, 0.0323, 0.3707], ["O", 0.8087, 0.796, 0.035], ["O", 0.9811, 0.0481, 0.0053], ["O", 0.404, 0.0489, 0.0274], ["O", 0.0084, 0.2184, 0.1801], ["O", 0.7791, 0.7328, 0.3041], ["O", 0.3395, 0.7969, 0.1225], ["Al", 0.667, 0.6665, 0.7467], ["Zr", 0.3064, 0.4788, 0.9714], ["O", 0.1529, 0.9972, 0.7992], ["Al", 0.9585, 0.7647, 0.0841], ["Al", 0.0663, 0.6627, 0.8638], ["Zr", 0.8525, 0.126, 0.9068], ["O", 0.2189, 0.9127, 0.4961], ["Zr", 0.6176, 0.1576, 0.6646], ["O", 0.8437, 0.5391, 0.4245], ["O", 0.6551, 0.5891, 0.1206], ["O", 0.5403, 0.1746, 0.5084], ["Al", 0.7041, 0.9037, 0.0122], ["Zr", 0.616, 0.2659, 0.381], ["O", 0.1644, 0.7251, 0.3693], ["O", 0.9282, 0.9654, 0.8029], ["O", 0.7463, 0.3778, 0.2022], ["Al", 0.1437, 0.045, 0.4344], ["Al", 0.3243, 0.919, 0.0139], ["O", 0.5191, 0.7414, 0.7312], ["Zr", 0.8715, 0.8196, 0.6856], ["O", 0.0158, 0.6858, 0.7177], ["N", 0.339, 0.4766, 0.7739], ["O", 0.2146, 0.6357, 0.9001], ["Zr", 0.111, 0.7639, 0.5356], ["O", 0.7914, 0.1718, 0.0827], ["Al", 0.6169, 0.9016, 0.5196], ["O", 0.7397, 0.5944, 0.8759], ["O", 0.8857, 0.6155, 0.1046], ["Al", 0.0632, 0.9439, 0.9176], ["Al", 0.3461, 0.8574, 0.5676], ["Al", 0.8824, 0.2606, 0.6578], ["Zr", 0.7129, 0.4162, 0.8171], ["Al", 0.7888, 0.7037, 0.4663], ["Al", 0.6848, 0.1174, 0.1815], ["N", 0.5481, 0.2101, 0.1872], ["O", 0.71, 0.0165, 0.9101], ["Zr", 0.5416, 0.9095, 0.8114], ["Al", 0.0325, 0.0417, 0.6985], ["Al", 0.2431, 0.348, 0.741], ["O", 0.7177, 0.815, 0.7849], ["O", 0.8038, 0.1402, 0.5747], ["O", 0.6076, 0.9813, 0.65], ["O", 0.6553, 0.9558, 0.3779], ["O", 0.9983, 0.8733, 0.1878], ["O", 0.7497, 0.1511, 0.3254], ["O", 0.546, 0.7642, 0.2547], ["N", 0.7726, 0.8588, 0.5318], ["O", 0.1426, 0.3665, 0.8529], ["O", 0.9648, 0.4363, 0.1984], ["O", 0.4798, 0.8314, 0.4878], ["O", 0.9028, 0.317, 0.9655], ["O", 0.6431, 0.3794, 0.9672], ["O", 0.7544, 0.2413, 0.7646], ["Al", 0.3926, 0.4876, 0.2891], ["O", 0.1909, 0.9843, 0.2804], ["Zr", 0.9403, 0.5332, 0.5824], ["Zr", 0.18, 0.8051, 0.2207], ["Zr", 0.8299, 0.023, 0.445], ["O", 0.629, 0.6363, 0.4596], ["O", 0.1711, 0.4457, 0.0915], ["Zr", 0.8078, 0.5406, 0.2525], ["Zr", 0.0556, 0.0438, 0.1784], ["O", 0.1454, 0.211, 0.3845], ["O", 0.5778, 0.8158, 0.986], ["O", 0.5214, 0.0945, 0.8137], ["O", 0.388, 0.6149, 0.3799], ["O", 0.9758, 0.3344, 0.5512], ["O", 0.258, 0.4345, 0.3485], ["O", 0.1063, 0.5593, 0.538], ["O", 0.5308, 0.3045, 0.7552], ["O", 0.6892, 0.3708, 0.5028], ["Al", 0.5064, 0.7088, 0.3942], ["Al", 0.4051, 0.1782, 0.1084], ["O", 0.3734, 0.9653, 0.6749], ["O", 0.0006, 0.9195, 0.5959], ["Zr", 0.5686, 0.3897, 0.1222], ["N", 0.1421, 0.1153, 0.5931], ["Al", 0.4406, 0.2175, 0.8563], ["O", 0.2206, 0.3626, 0.5885], ["Al", 0.2593, 0.0685, 0.7037], ["Al", 0.4746, 0.4403, 0.7034], ["Zr", 0.2812, 0.5309, 0.5191], ["Al", 0.7569, 0.649, 0.016], ["N", 0.2841, 0.7075, 0.6124], ["O", 0.3693, 0.849, 0.8796], ["O", 0.0908, 0.6765, 0.1296], ["O", 0.0024, 0.5385, 0.9344], ["Al", 0.9943, 0.3956, 0.8684], ["Zr", 0.352, 0.6859, 0.7888], ["O", 0.4116, 0.2979, 0.9896], ["Zr", 0.1541, 0.322, 0.2393], ["Al", 0.6092, 0.4996, 0.5345], ["O", 0.9454, 0.7127, 0.5038]]}, "structure_after_r2scan": {"lattice_angstrom": [[11.361, 0.159, -0.261], [0.159, 11.118, 0.087], [-0.261, 0.087, 11.292]], "sites_fractional": [["Al", 0.8868, 0.3015, 0.1226], ["O", 0.6932, 0.9684, 0.1562], ["Al", 0.0397, 0.5281, 0.0898], ["O", 0.4437, 0.4738, 0.543], ["O", 0.0353, 0.7934, 0.9493], ["O", 0.8913, 0.4208, 0.7353], ["O", 0.2856, 0.2145, 0.1799], ["Al", 0.1124, 0.2611, 0.5256], ["O", 0.7938, 0.6441, 0.6408], ["Al", 0.6688, 0.8574, 0.2657], ["N", 0.4175, 0.5116, 0.1298], ["O", 0.9652, 0.1826, 0.7588], ["O", 0.5415, 0.4258, 0.3246], ["N", 0.6137, 0.5137, 0.6984], ["Zr", 0.4777, 0.6919, 0.0801], ["O", 0.1774, 0.9641, 0.0401], ["O", 0.3005, 0.2021, 0.7684], ["O", 0.453, 0.5954, 0.9312], ["O", 0.9897, 0.0286, 0.3649], ["O", 0.827, 0.8111, 0.0312], ["O", 0.9741, 0.04, 0.0081], ["O", 0.4183, 0.0373, 0.049], ["O", 0.02, 0.2155, 0.1691], ["O", 0.7742, 0.7391, 0.3017], ["O", 0.3303, 0.7901, 0.134], ["Al", 0.6663, 0.6655, 0.7423], ["Zr", 0.309, 0.4705, 0.9698], ["O", 0.148, 0.9901, 0.7969], ["Al", 0.9687, 0.7619, 0.0872], ["Al", 0.0733, 0.6681, 0.8678], ["Zr", 0.8509, 0.1268, 0.9026], ["O", 0.2074, 0.9023, 0.5015], ["Zr", 0.6105, 0.1616, 0.6632], ["O", 0.8343, 0.537, 0.42], ["O", 0.6579, 0.5918, 0.1201], ["O", 0.5387, 0.1734, 0.4999], ["Al", 0.7142, 0.9133, 0.0161], ["Zr", 0.6239, 0.2635, 0.3828], ["O", 0.1623, 0.6893, 0.3943], ["O", 0.9257, 0.9668, 0.802], ["O", 0.7557, 0.3797, 0.1957], ["Al", 0.1389, 0.041, 0.4352], ["Al", 0.3255, 0.919, 0.0299], ["O", 0.5165, 0.7412, 0.7334], ["Zr", 0.8642, 0.823, 0.687], ["O", 0.0251, 0.7143, 0.7243], ["N", 0.3397, 0.4741, 0.7755], ["O", 0.2217, 0.6359, 0.9036], ["Zr", 0.1012, 0.7598, 0.5534], ["O", 0.7963, 0.1747, 0.0789], ["Al", 0.6084, 0.9132, 0.5134], ["O", 0.7388, 0.5977, 0.8801], ["O", 0.886, 0.6201, 0.0997], ["Al", 0.0641, 0.9464, 0.9191], ["Al", 0.3439, 0.85, 0.5704], ["Al", 0.8713, 0.2633, 0.6522], ["Zr", 0.7177, 0.4216, 0.8249], ["Al", 0.7815, 0.7038, 0.4626], ["Al", 0.6952, 0.1266, 0.1806], ["N", 0.5583, 0.2203, 0.1883], ["O", 0.7088, 0.0194, 0.905], ["Zr", 0.5447, 0.9082, 0.8104], ["Al", 0.025, 0.0443, 0.696], ["Al", 0.2395, 0.352, 0.7321], ["O", 0.7151, 0.8158, 0.7806], ["O", 0.7985, 0.1372, 0.5731], ["O", 0.5969, 0.9825, 0.6486], ["O", 0.6485, 0.9675, 0.3741], ["O", 0.0157, 0.8617, 0.1967], ["O", 0.7609, 0.1552, 0.3251], ["O", 0.5418, 0.7725, 0.2491], ["N", 0.7623, 0.858, 0.5302], ["O", 0.1405, 0.3712, 0.8405], ["O", 0.9703, 0.4339, 0.1957], ["O", 0.4717, 0.8393, 0.483], ["O", 0.9001, 0.325, 0.9596], ["O", 0.6342, 0.3729, 0.9612], ["O", 0.7491, 0.2436, 0.7617], ["Al", 0.3981, 0.4909, 0.2884], ["O", 0.1977, 0.9707, 0.2877], ["Zr", 0.9327, 0.5257, 0.5767], ["Zr", 0.1862, 0.7837, 0.2475], ["Zr", 0.8361, 0.0171, 0.4484], ["O", 0.624, 0.6406, 0.4605], ["O", 0.1721, 0.4353, 0.0836], ["Zr", 0.8111, 0.5452, 0.2429], ["Zr", 0.0641, 0.0369, 0.1772], ["O", 0.1448, 0.2075, 0.3831], ["O", 0.6111, 0.7953, 0.9924], ["O", 0.5149, 0.0918, 0.8144], ["O", 0.3813, 0.629, 0.3634], ["O", 0.9695, 0.3317, 0.5473], ["O", 0.2636, 0.4367, 0.3401], ["O", 0.1012, 0.5568, 0.5688], ["O", 0.5161, 0.2994, 0.7419], ["O", 0.6899, 0.364, 0.5188], ["Al", 0.5015, 0.7171, 0.3874], ["Al", 0.4163, 0.1773, 0.1113], ["O", 0.3654, 0.9518, 0.6862], ["O", 0.9779, 0.9315, 0.5879], ["Zr", 0.5778, 0.3987, 0.1196], ["N", 0.1357, 0.1112, 0.5924], ["Al", 0.4355, 0.2192, 0.8494], ["O", 0.2199, 0.3615, 0.5772], ["Al", 0.2525, 0.063, 0.7073], ["Al", 0.4704, 0.4448, 0.6978], ["Zr", 0.2668, 0.5397, 0.5029], ["Al", 0.744, 0.6749, 0.0133], ["N", 0.2856, 0.7014, 0.6159], ["O", 0.3894, 0.8355, 0.9107], ["O", 0.0984, 0.6637, 0.142], ["O", 0.0054, 0.5426, 0.9299], ["Al", 0.9948, 0.3979, 0.8632], ["Zr", 0.3551, 0.6803, 0.7928], ["O", 0.4072, 0.2915, 0.9851], ["Zr", 0.1645, 0.3169, 0.2348], ["Al", 0.6027, 0.4981, 0.5302], ["O", 0.9396, 0.7104, 0.5028]]}, "run_times": ["r²SCAN and HSE06 on the channel's crystal in our DFT code (4 atoms): 11 s on 16 vCPUs (Intel Xeon).", "melt, quench and vibrations of the glass with PET-MAD, 6 runs (118 atoms): 1,166 to 4,016 s each on 4 vCPUs (AMD EPYC, Intel Xeon).", "r²SCAN relaxation of the glass in our DFT code, 6 runs (118 atoms): 136 to 766 s each on 16 vCPUs (AMD EPYC, Intel Xeon).", "levels of the glass in our DFT code, once with HSE06 and twice with dielectric-dependent PBE0, 6 runs (118 atoms): 195 to 764 s each on 16 vCPUs (AMD EPYC, Intel Xeon).", "melt and quench of the insulator on the channel with PET-MAD, 10 runs (295 atoms): 1,204 to 1,750 s each on 16 vCPUs (AMD EPYC, Intel Xeon).", "r²SCAN relaxation of the stack in our DFT code, 10 runs (385 atoms): 396 to 827 s each on 16 vCPUs (Intel Xeon)."]}